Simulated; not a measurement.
{"material": "amorphous Mg₀.₇La₀.₃O₁.₁₅ on GaN", "family": "amorphous insulators on GaN and silicon carbide", "design": {"channel": "GaN", "host": "Mg", "guest": "La", "share": 0.3, "nitrogen": 0}, "what": "one cell of amorphous Mg₀.₇La₀.₃O₁.₁₅", "formula": "La16Mg37O61", "method": "Quenched from the melt with the learned potential PET-MAD, which also gave the vibrations, and relaxed with its cell in r²SCAN (our DFT code). The gap with vibrations is from one snapshot, so its difference from the gap at rest is noisy. A gap is at Γ. It passes over one filled level for every 20 anions, and up to as many empty ones that are spread over fewer than ten atoms. The optical permittivity is from r²SCAN in VASP.", "check_against_measurements": {"summary": "Barriers for holes were compared with 18 photoemission values from three groups, mostly of simple oxides on GaN. A change of insulator within one group's values was 0.63 eV off, against 1.03 eV for predicting no change, but among the metal oxides alone it was hardly better than predicting no change. Barriers for electrons failed the same check (1.6 eV off, no better than no change), and oxynitrides, the interface's own dipole and the other properties are unchecked.", "properties": {"barrier for holes": {"bar": "missed, with an error in a change of 0.63 eV, where 0.5 was allowed and predicting no change gives 1.03", "least_change_taken_as_resolved": "0.65 eV"}}, "failed": {"barrier for electrons": "an error in a change of 1.63 eV, against a bar of 0.50 and 1.60 for predicting no change"}}, "known_limit": "Against 12 measured cases on GaN and SiC, ten of this method's conduction edges were within about 0.8 eV, as often high as low. MgO's was about 3 eV too low, and that of an oxide of Al and Ti 1.5 eV too high. So a change in the barrier for electrons between insulators was no better than predicting none.", "caveats": ["By our own rule, a cell is partly crystallised if its cations' strongest Bragg peak is over half a perfect crystal's. Glassy ones have 0.15 to 0.4 of it, and some lie between.", "The hybrid's gaps of these glasses can miss those of real films by about 2 eV either way. Silica's is 9.9 eV against a measured 8.9 (Afanas'ev and Stesmans, 2000), and MgO's barriers on GaN are 2.3 eV for holes and 0.1 for electrons, against a measured 1.2 and 2.8 (Supardan and colleagues, 2019)."], "quench_ps": 13.8, "partly_crystallised": false, "density_g_cm3": 4.332, "optical_permittivity_zz": 3.398, "gap_ev": {"r2scan": 3.55, "hse06": 4.514, "dielectric_dependent_pbe0": 5.636, "dielectric_dependent_pbe0_with_vibrations": 5.161}, "cations": {"La": {"anions_around": 6.812, "median_bond_angstrom": 2.495}, "Mg": {"anions_around": 4.622, "median_bond_angstrom": 2.029}}, "largest_force_left_ev_angstrom": 0.052, "structure_from_learned_potential": {"lattice_angstrom": [[11.631, 0.0, 0.0], [0.0, 11.631, 0.0], [0.0, 0.0, 11.631]], "sites_fractional": [["O", 0.3999, 0.1954, 0.1383], ["O", 0.9348, 0.7212, 0.9327], ["Mg", 0.7588, 0.6644, 0.2607], ["O", 0.0133, 0.4714, 0.6163], ["Mg", 0.3153, 0.6823, 0.7646], ["Mg", 0.0456, 0.8422, 0.8543], ["La", 0.4228, 0.5244, 0.5369], ["Mg", 0.3702, 0.7948, 0.545], ["O", 0.0969, 0.5239, 0.3451], ["Mg", 0.4127, 0.3183, 0.2754], ["O", 0.5947, 0.9155, 0.0807], ["Mg", 0.7101, 0.2713, 0.6091], ["Mg", 0.2968, 0.0142, 0.7135], ["O", 0.6753, 0.4358, 0.5527], ["O", 0.8787, 0.2425, 0.6356], ["Mg", 0.7108, 0.2777, 0.9223], ["La", 0.8368, 0.5816, 0.5913], ["O", 0.9983, 0.723, 0.561], ["O", 0.6772, 0.7991, 0.3286], ["La", 0.7561, 0.5447, 0.9787], ["O", 0.458, 0.3454, 0.6473], ["La", 0.8913, 0.198, 0.4391], ["Mg", 0.783, 0.9218, 0.6697], ["Mg", 0.5878, 0.1593, 0.3295], ["O", 0.247, 0.431, 0.5581], ["O", 0.6068, 0.9362, 0.5537], ["Mg", 0.6942, 0.9376, 0.218], ["Mg", 0.6516, 0.7829, 0.4938], ["O", 0.828, 0.2836, 0.0492], ["O", 0.7737, 0.0898, 0.2725], ["O", 0.3893, 0.8407, 0.7085], ["O", 0.0267, 0.915, 0.0178], ["O", 0.8017, 0.3495, 0.3306], ["La", 0.4739, 0.2118, 0.7989], ["O", 0.2629, 0.6732, 0.5937], ["O", 0.858, 0.9909, 0.5218], ["O", 0.2407, 0.3333, 0.2799], ["O", 0.7454, 0.7573, 0.6269], ["O", 0.4361, 0.7298, 0.1962], ["Mg", 0.6013, 0.442, 0.7128], ["Mg", 0.338, 0.8805, 0.8895], ["Mg", 0.9805, 0.3019, 0.9742], ["Mg", 0.4698, 0.0211, 0.4691], ["Mg", 0.6477, 0.3913, 0.3871], ["O", 0.6684, 0.7217, 0.9493], ["O", 0.0517, 0.8254, 0.3458], ["O", 0.6597, 0.9343, 0.8022], ["O", 0.2356, 0.1753, 0.709], ["Mg", 0.9477, 0.3642, 0.7327], ["O", 0.9934, 0.2288, 0.261], ["Mg", 0.1624, 0.5451, 0.6556], ["La", 0.3794, 0.0148, 0.207], ["Mg", 0.498, 0.805, 0.3343], ["O", 0.9159, 0.4448, 0.8818], ["O", 0.8415, 0.8841, 0.1493], ["O", 0.6762, 0.1809, 0.4724], ["O", 0.922, 0.9395, 0.7752], ["Mg", 0.135, 0.7837, 0.635], ["La", 0.408, 0.4989, 0.9343], ["O", 0.0824, 0.1494, 0.0313], ["Mg", 0.7597, 0.2473, 0.1977], ["Mg", 0.4882, 0.5579, 0.2205], ["O", 0.5007, 0.7113, 0.4812], ["La", 0.0378, 0.0992, 0.7009], ["O", 0.5601, 0.9926, 0.3219], ["O", 0.5992, 0.1625, 0.9669], ["O", 0.4246, 0.0767, 0.6202], ["Mg", 0.1051, 0.4097, 0.4783], ["O", 0.5976, 0.2886, 0.2286], ["O", 0.1741, 0.6467, 0.1093], ["O", 0.1777, 0.049, 0.2749], ["Mg", 0.5706, 0.0031, 0.943], ["La", 0.9442, 0.4443, 0.2355], ["O", 0.1811, 0.9568, 0.8242], ["O", 0.3349, 0.3102, 0.9106], ["La", 0.318, 0.2412, 0.5392], ["O", 0.6369, 0.6029, 0.1583], ["O", 0.8607, 0.6055, 0.3844], ["O", 0.2874, 0.9152, 0.0525], ["Mg", 0.0215, 0.6627, 0.4074], ["Mg", 0.1454, 0.2055, 0.3274], ["La", 0.5996, 0.719, 0.7662], ["Mg", 0.2097, 0.3213, 0.7935], ["La", 0.0722, 0.5691, 0.9272], ["La", 0.9716, 0.0539, 0.1715], ["La", 0.2289, 0.2738, 0.0786], ["O", 0.423, 0.1703, 0.3793], ["O", 0.661, 0.2887, 0.764], ["O", 0.7111, 0.558, 0.7702], ["Mg", 0.1854, 0.9276, 0.3956], ["La", 0.8083, 0.8736, 0.9491], ["O", 0.586, 0.4025, 0.9659], ["O", 0.1416, 0.7162, 0.7888], ["Mg", 0.9764, 0.8774, 0.4947], ["O", 0.0842, 0.4146, 0.0756], ["O", 0.4654, 0.572, 0.7402], ["O", 0.098, 0.2373, 0.484], ["Mg", 0.1588, 0.0062, 0.9824], ["O", 0.0519, 0.2665, 0.8201], ["La", 0.0086, 0.7617, 0.1482], ["Mg", 0.5213, 0.9614, 0.7], ["O", 0.3687, 0.4683, 0.1336], ["O", 0.3556, 0.8992, 0.4082], ["Mg", 0.2105, 0.502, 0.2092], ["Mg", 0.5718, 0.7479, 0.0872], ["O", 0.4884, 0.4548, 0.3577], ["O", 0.2233, 0.4948, 0.8078], ["Mg", 0.534, 0.2737, 0.0731], ["Mg", 0.3087, 0.7448, 0.0856], ["Mg", 0.7092, 0.0128, 0.4429], ["O", 0.4319, 0.0152, 0.8479], ["O", 0.1313, 0.9398, 0.5609], ["O", 0.3758, 0.7144, 0.9286], ["O", 0.8803, 0.6063, 0.1404]]}, "structure_after_r2scan": {"lattice_angstrom": [[11.513, -0.281, -0.248], [-0.281, 11.915, -0.039], [-0.248, -0.039, 11.464]], "sites_fractional": [["O", 0.4002, 0.2134, 0.1278], ["O", 0.9501, 0.7334, 0.9337], ["Mg", 0.7622, 0.6989, 0.2523], ["O", 0.0028, 0.4677, 0.6073], ["Mg", 0.3221, 0.6706, 0.769], ["Mg", 0.0426, 0.8567, 0.8582], ["La", 0.4101, 0.5119, 0.5282], ["Mg", 0.3732, 0.7818, 0.5439], ["O", 0.1011, 0.5306, 0.3502], ["Mg", 0.4154, 0.3208, 0.2686], ["O", 0.614, 0.9046, 0.0587], ["Mg", 0.7108, 0.2608, 0.6047], ["Mg", 0.2733, 0.0194, 0.7085], ["O", 0.6886, 0.422, 0.5463], ["O", 0.8813, 0.2329, 0.6467], ["Mg", 0.7071, 0.2806, 0.9174], ["La", 0.8321, 0.5803, 0.5907], ["O", 0.0076, 0.7163, 0.5782], ["O", 0.6745, 0.818, 0.3403], ["La", 0.7576, 0.5449, 0.97], ["O", 0.4542, 0.3392, 0.6248], ["La", 0.8918, 0.1876, 0.4442], ["Mg", 0.7715, 0.9261, 0.67], ["Mg", 0.5936, 0.1513, 0.3224], ["O", 0.2319, 0.4146, 0.5819], ["O", 0.5995, 0.9284, 0.5543], ["Mg", 0.6836, 0.9318, 0.212], ["Mg", 0.6447, 0.7782, 0.4959], ["O", 0.8225, 0.3135, 0.0472], ["O", 0.7714, 0.072, 0.2721], ["O", 0.3975, 0.8212, 0.7105], ["O", 0.0107, 0.9362, 0.0343], ["O", 0.8171, 0.3422, 0.3445], ["La", 0.4653, 0.2081, 0.7859], ["O", 0.2548, 0.6669, 0.5923], ["O", 0.8623, 0.985, 0.5246], ["O", 0.244, 0.3389, 0.2756], ["O", 0.7518, 0.7589, 0.6242], ["O", 0.4444, 0.725, 0.1976], ["Mg", 0.6033, 0.4321, 0.6971], ["Mg", 0.3216, 0.8686, 0.8856], ["Mg", 0.9698, 0.3404, 0.9747], ["Mg", 0.4735, 0.0228, 0.4689], ["Mg", 0.6563, 0.3889, 0.3761], ["O", 0.6721, 0.7139, 0.9374], ["O", 0.0505, 0.8307, 0.3603], ["O", 0.6527, 0.9329, 0.8014], ["O", 0.224, 0.1802, 0.6965], ["Mg", 0.9517, 0.3647, 0.7314], ["O", 0.9646, 0.2045, 0.2329], ["Mg", 0.1531, 0.5446, 0.6469], ["La", 0.3426, 0.0434, 0.216], ["Mg", 0.489, 0.8187, 0.3305], ["O", 0.9204, 0.4605, 0.8673], ["O", 0.8341, 0.8468, 0.169], ["O", 0.6766, 0.1549, 0.4758], ["O", 0.9125, 0.9438, 0.7823], ["Mg", 0.1504, 0.7819, 0.651], ["La", 0.4282, 0.5017, 0.9336], ["O", 0.1643, 0.1238, 0.1148], ["Mg", 0.7883, 0.2343, 0.1966], ["Mg", 0.4944, 0.5662, 0.2223], ["O", 0.4957, 0.698, 0.4805], ["La", 0.0274, 0.1029, 0.7266], ["O", 0.5415, 0.9906, 0.3057], ["O", 0.6001, 0.1608, 0.9629], ["O", 0.4101, 0.0704, 0.6151], ["Mg", 0.0972, 0.4101, 0.4739], ["O", 0.619, 0.2825, 0.23], ["O", 0.1753, 0.6478, 0.114], ["O", 0.1721, 0.0603, 0.3351], ["Mg", 0.5646, 0.0034, 0.9377], ["La", 0.9344, 0.4575, 0.2398], ["O", 0.1642, 0.9852, 0.8381], ["O", 0.3418, 0.3252, 0.8808], ["La", 0.2967, 0.2263, 0.5155], ["O", 0.6408, 0.6125, 0.1496], ["O", 0.8627, 0.6172, 0.3727], ["O", 0.2801, 0.8999, 0.0593], ["Mg", 0.0279, 0.6667, 0.4164], ["Mg", 0.1289, 0.2162, 0.2888], ["La", 0.5973, 0.7178, 0.7536], ["Mg", 0.2172, 0.3432, 0.7583], ["La", 0.0794, 0.5849, 0.9293], ["La", 0.9761, 0.0171, 0.2162], ["La", 0.234, 0.2908, 0.0475], ["O", 0.4273, 0.1723, 0.3723], ["O", 0.6563, 0.2854, 0.7566], ["O", 0.7074, 0.5564, 0.7574], ["Mg", 0.1887, 0.9267, 0.4252], ["La", 0.8013, 0.8725, 0.9558], ["O", 0.5926, 0.3991, 0.9639], ["O", 0.1753, 0.7555, 0.818], ["Mg", 0.9746, 0.8692, 0.5181], ["O", 0.0845, 0.4214, 0.083], ["O", 0.461, 0.565, 0.7295], ["O", 0.0856, 0.2508, 0.4529], ["Mg", 0.1627, 0.0034, 0.0042], ["O", 0.0625, 0.28, 0.843], ["La", 0.0173, 0.7587, 0.1487], ["Mg", 0.5073, 0.9555, 0.7], ["O", 0.3661, 0.4762, 0.1236], ["O", 0.3532, 0.8918, 0.4159], ["Mg", 0.2082, 0.4989, 0.205], ["Mg", 0.5592, 0.7434, 0.0631], ["O", 0.4971, 0.4538, 0.351], ["O", 0.2192, 0.5187, 0.806], ["Mg", 0.5483, 0.2704, 0.0738], ["Mg", 0.3152, 0.7411, 0.0897], ["Mg", 0.7088, 0.9916, 0.4344], ["O", 0.4174, 0.0102, 0.8433], ["O", 0.1412, 0.9359, 0.5898], ["O", 0.4019, 0.7127, 0.9402], ["O", 0.896, 0.603, 0.1238]]}, "run_times": ["r²SCAN and HSE06 on the channel's crystal in our DFT code (4 atoms): 11 s on 16 vCPUs (Intel Xeon).", "melt, quench and vibrations of the glass with PET-MAD, 6 runs (114 atoms): 1,351 to 1,488 s each on 4 vCPUs (Intel Xeon).", "r²SCAN relaxation of the glass in our DFT code, 6 runs (114 atoms): 117 to 315 s each on 16 vCPUs (AMD EPYC, Intel Xeon).", "levels of the glass in our DFT code, once with HSE06 and twice with dielectric-dependent PBE0, 6 runs (114 atoms): 293 to 577 s each on 16 vCPUs (AMD EPYC, Intel Xeon).", "melt and quench of the insulator on the channel with PET-MAD, 10 runs (293 atoms): 881 to 1,518 s each on 16 vCPUs (AMD EPYC, Intel Xeon).", "r²SCAN relaxation of the stack in our DFT code, 10 runs (383 atoms): 364 to 994 s each on 16 vCPUs (AMD EPYC, Intel Xeon)."]}